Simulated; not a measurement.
{"formula": "ZrNbSnC", "space_group": "P-3m1", "property": "Bader charges", "method": {"name": "r²SCAN, with Bader's analysis of the density", "program": "our DFT code", "known_error": "In our tests on over 100 crystals, our DFT code's and VASP's mean charges of an element differed by 0.01 e in the median, and by about 0.3 e at most, in perchlorates, where our DFT code's match a calculation with all the electrons."}, "notes": ["Sites are numbered by element in the order of the structure's list, and are given only where an element's atoms differ by 0.05 e or more.", "A Bader charge is not an oxidation state: in a salt it's usually smaller, and in an alloy it also counts how the atoms share the space.", "Our own script averages the atoms' charges, and gives any maximum of the density on a bond between two like atoms of a non-metal or metalloid to those atoms.", "Electrons between the atoms, as in an electride, count as an atom's unless the density has a maximum there.", "The values leave out spin–orbit coupling."], "values": {"mean_charges_e": {"Zr": 1.59, "Nb": 1.28, "Sn": -0.83, "C": -2.04}, "charges_of_unlike_sites_e": {"C1": -2.19, "C2": -1.89}, "mean_basin_volumes_Å3": {"Zr": 14.0, "Nb": 14.1, "Sn": 26.5, "C": 13.3}}, "structure": {"cell": {"a": 3.325, "c": 14.165}, "sites": [["Zr", "2d", "1/3", "2/3", 0.0894], ["Nb", "2d", "1/3", "2/3", 0.4215], ["Sn", "2d", "1/3", "2/3", 0.7398], ["C", "1a", 0, 0, 0], ["C", "1b", 0, 0, 0.5]], "relaxed_in": "r²SCAN", "starting_structure": "a calculated one from the Open Quantum Materials Database"}, "ground_state": {"method": "r²SCAN", "program": "our DFT code", "energy_above_hull_meV_per_atom": 4, "magnetic_order": "none"}, "run_times": {"this_property": ["Our DFT code, r²SCAN single point with Bader charges (8 atoms, 900 k-points): 20 s on 4 vCPUs (AMD EPYC)."]}}